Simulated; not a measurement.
{"formula": "WMn2B4", "space_group": "Immm", "property": "shifts of the vibrations at Γ with pressure", "method": {"name": "harmonic modes at Γ, from force constants by displacements in r²SCAN, in cells with 2% less and more volume, with the shape and atoms relaxed, in the same magnetic order", "program": "The DFT code, with our own scripts for the modes and their slopes", "known_error": "In our only test on a metal, Sb, the slope was nearly twice the measured one, while in 14 insulators without moments, half of 62 measured slopes, all under 10 cm⁻¹ per GPa, were met within 0.4."}, "notes": ["A Grüneisen parameter is −d ln ν/d ln V, and a slope is that times the frequency over the bulk modulus, both at zero pressure and 0 K.", "In our tests, two codes' Grüneisen parameters differed by up to 0.15 for lines above 170 cm⁻¹, and mostly by up to 0.4 for those from 90 to 150, and none under 90 was compared. For a line near 90 cm⁻¹ that pressure softens fast, they were −5.9 and −4.4.", "In our tests on 20 non-magnetic metals in r²SCAN, 1.5 times the k-points along each axis changed the highest line's Grüneisen parameter by 3% or less in 18, and by 10 and 14% in the other two.", "The k-points can move a metal's low modes far: in our tests a denser mesh raised one by half in one metal, and made a large imaginary one real in another.", "The values leave out spin–orbit coupling.", "The remaining notes are on the crystal's structure and ground state.", "r²SCAN can give a metal moments that are too large, or that the real one lacks, and can choose the wrong order."], "caution": "Some of these results are doubtful; see the notes after them.", "values": {"highest_mode_slope_cm-1_per_GPa": 3.7, "highest_mode_gruneisen_parameter": 1.24, "least_gruneisen_parameter_of_modes_from_50_cm-1": null, "modes": [{"frequency_cm-1": 167, "symmetry": "B2u", "allowed_in": "infrared", "gruneisen_parameter": 2.1, "slope_cm-1_per_GPa": 1.3, "kinetic_energy_and_motion": "Mn 54%, W 42%"}, {"frequency_cm-1": 182, "symmetry": "B3u", "allowed_in": "infrared", "gruneisen_parameter": 1.88, "slope_cm-1_per_GPa": 1.3, "kinetic_energy_and_motion": "Mn 58%, W 40%"}, {"frequency_cm-1": 223, "symmetry": "B1u", "allowed_in": "infrared", "gruneisen_parameter": 2.01, "slope_cm-1_per_GPa": 1.7, "kinetic_energy_and_motion": "Mn 53%, W 43%"}, {"frequency_cm-1": 228, "symmetry": "B3g", "allowed_in": "Raman", "gruneisen_parameter": null, "slope_cm-1_per_GPa": null, "kinetic_energy_and_motion": "Mn 91%"}, {"frequency_cm-1": 228, "symmetry": "B2g", "allowed_in": "Raman", "gruneisen_parameter": 2.95, "slope_cm-1_per_GPa": 2.5, "kinetic_energy_and_motion": "Mn 96%"}, {"frequency_cm-1": 328, "symmetry": "Ag", "allowed_in": "Raman", "gruneisen_parameter": 2.07, "slope_cm-1_per_GPa": 2.5, "kinetic_energy_and_motion": "Mn 99%"}, {"frequency_cm-1": 446, "symmetry": "B3u", "allowed_in": "infrared", "gruneisen_parameter": 1.67, "slope_cm-1_per_GPa": 2.7, "kinetic_energy_and_motion": "B 86%"}, {"frequency_cm-1": 469, "symmetry": "B2u", "allowed_in": "infrared", "gruneisen_parameter": 1.34, "slope_cm-1_per_GPa": 2.3, "kinetic_energy_and_motion": "B 93%"}, {"frequency_cm-1": 475, "symmetry": "B2g", "allowed_in": "Raman", "gruneisen_parameter": 1.55, "slope_cm-1_per_GPa": 2.7, "kinetic_energy_and_motion": "B 96%"}, {"frequency_cm-1": 481, "symmetry": "B1u", "allowed_in": "infrared", "gruneisen_parameter": 2.2, "slope_cm-1_per_GPa": 3.9, "kinetic_energy_and_motion": "B 84%"}, {"frequency_cm-1": 498, "symmetry": "B3g", "allowed_in": "Raman", "gruneisen_parameter": 1.52, "slope_cm-1_per_GPa": 2.8, "kinetic_energy_and_motion": "B 94%"}, {"frequency_cm-1": 571, "symmetry": "B2u", "allowed_in": "infrared", "gruneisen_parameter": 1.61, "slope_cm-1_per_GPa": 3.4, "kinetic_energy_and_motion": "B 91%"}, {"frequency_cm-1": 574, "symmetry": "Ag", "allowed_in": "Raman", "gruneisen_parameter": 1.74, "slope_cm-1_per_GPa": 3.7, "kinetic_energy_and_motion": "B 100%"}, {"frequency_cm-1": 608, "symmetry": "B3g", "allowed_in": "Raman", "gruneisen_parameter": 1.61, "slope_cm-1_per_GPa": 3.6, "kinetic_energy_and_motion": "B 98%"}, {"frequency_cm-1": 652, "symmetry": "B1u", "allowed_in": "infrared", "gruneisen_parameter": 1.27, "slope_cm-1_per_GPa": 3.0, "kinetic_energy_and_motion": "B 100%; stretches B–B"}, {"frequency_cm-1": 754, "symmetry": "Ag", "allowed_in": "Raman", "gruneisen_parameter": 1.31, "slope_cm-1_per_GPa": 3.6, "kinetic_energy_and_motion": "B 99%; stretches B–B"}, {"frequency_cm-1": 779, "symmetry": "B3u", "allowed_in": "infrared", "gruneisen_parameter": 1.18, "slope_cm-1_per_GPa": 3.4, "kinetic_energy_and_motion": "B 99%; stretches B–B"}, {"frequency_cm-1": 815, "symmetry": "B2g", "allowed_in": "Raman", "gruneisen_parameter": 1.24, "slope_cm-1_per_GPa": 3.7, "kinetic_energy_and_motion": "B 100%; stretches B–B"}], "bulk_modulus_GPa": 271, "percent_change_of_axes_for_1_percent_of_volume": {"a": 0.29, "b": 0.38, "c": 0.33}}, "structure": {"cell": {"a": 3.008, "b": 3.087, "c": 12.868}, "sites": [["W", "2a", 0, 0, 0], ["Mn", "4j", 0.5, 0, 0.1866], ["B", "4i", 0, 0, 0.4287], ["B", "4j", 0.5, 0, 0.3539]], "relaxed_in": "r²SCAN", "starting_structure": "a calculated one from the Materials Project"}, "ground_state": {"method": "r²SCAN", "program": "dft", "energy_above_hull_meV_per_atom": 37, "magnetic_order": "ferromagnetic"}, "notes_on_the_results": {"notes": ["The line at 228 cm⁻¹ moves too unevenly on the two sides to have a single slope. Squeezing and stretching give Grüneisen parameters of 2.04 and 1.15. Any other figure for such a line is the mean of the two sides', and counts as no value.", "If it's really a metal, free electrons largely hide the infrared lines.", "A separate calculation of its harmonic spectrum, by frozen waves, found no imaginary mode at its own wavevectors."]}, "run_times": {"this_property": ["r²SCAN relaxation in a fixed cell, 6 runs (7 atoms, 1,600 k-points, spin-polarised): from 11 s (3 steps) to 25 s (4 steps) on 16 vCPUs, summing to 98 s.", "r²SCAN finite-difference Γ-point phonons with their ground state, 3 runs (7 atoms, 1,600 k-points, spin-polarised): 5.5 to 6.5 min each on 16 vCPUs (Intel Xeon), summing to 18 min.", "Together these used 5.2 vCPU-hours."]}}